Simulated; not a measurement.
{"molecule": "ZnEt(iPr)", "what": "The cross section and rate for the ionisation of ethyl(isopropyl)zinc by electrons, with its polarisability, in the gas", "formula": "C5H12Zn", "ligands": {"Et": "ethyl", "iPr": "isopropyl"}, "about": "Each species is calculated as one molecule in vacuum, in its lowest form found. Molecules are chosen to fill series, and some have never been made.", "series": ["The ions of Zn(iPr)X, in the gas", "The ions of ZnEtX, in the gas", "The ions of ZnEt₂₋ₙ(iPr)ₙ, in the gas"], "method": {"structure": "The lowest form found of the neutral, a singlet, from starts that the learned potential OrbMol-v2 proposed. It was relaxed in ωB97X-D3(BJ), in PySCF.", "cross_section": "The binary-encounter-Bethe (BEB) model of Kim and Rudd (Phys. Rev. A 50, 3954), a formula with no fitted constant, on the binding and kinetic energies of Hartree–Fock orbitals from PySCF 2.15.1. Those are in def2-TZVP. The level with the largest share (100%) of the orbital that ωB97X-D3(BJ)'s ion lacks is moved to ωB97M-V's vertical ionisation energy, as is any that lies above that, and the others keep Hartree–Fock's energies, which are often too deep. The rates depend strongly on those levels, so they're rougher than the peak. It's the total over all the ions that a collision gives, but leaves out excitation followed by autoionisation. Orbitals of like energies are listed together. Atoms beyond Ne have that basis uncontracted, and SBKJC core potentials, after Huo and Kim (Chem. Phys. Lett. 319, 576). Ionisation from those cores is left out.", "on_G₀W₀'s_levels": "The same sum, on ωB97X-D3(BJ)'s orbitals in that basis, with their binding energies from PySCF's G₀W₀ (density-fitted, by analytic continuation), and with no level moved. Each estimates a band of the photoelectron spectrum, without spin–orbit coupling, though beyond about 20 eV a real band often breaks up into satellites. Levels that DFT puts deeper than 40 eV only keep DFT's energies, and are marked so. A level's make-up is Löwdin's, in the free atoms' orbitals.", "dipole_and_polarisability": "ωB97M-V without its VV10 term, in PySCF, with all electrons in x2c-TZVPPall and diffuse functions. The polarisability is the electronic part alone, from the dipole in small static fields."}, "checks_against_measurements": ["On 13 measured peak cross sections of main-group molecules (etchants, CO2 and halides of Si, Ga, Ge and Sn), BEB on Hartree–Fock's levels is off by a mean of 1.54 Å² (20.6%), and it misses the limits that were set beforehand (20% in values, 50% in their differences, and 85% of those with the right sign). Its mean signed error is -9.8%, and its largest is 3.71 Å². Its differences between related molecules are 38% off, and 10 of the 11 that are clearly not zero have the right sign. On those 13, BEB on G₀W₀'s levels is off by 22.7%, and misses the limits too. On 7 more (alcohols, oxides of nitrogen and C2H2), which are too few to judge, the two are off by 12.5% and 20.6%, or 16.1% and 19.5% with a rough value for SiMe4.", "The rates, and the cross sections away from the peak, aren't checked.", "On 240 measured photoelectron bands up to 20 eV, of 50 small closed-shell molecules with no metal (matched in order), G₀W₀ is off by a mean of 0.24 eV (1.6%) and at most 1.0 eV, which passes the limit of 3% that was set beforehand. On 58 measured first bands of closed shells, many with heavy atoms, G₀W₀ is off by a mean of 0.15 eV (1.3%) and at most 0.5 eV, which passes the limit of 3% that was set beforehand. Radicals' aren't checked.", "On 16 measured polarisabilities (of hydrides, halides, three metallocenes and OsO4), ωB97M-V is off by a mean of 0.31 Å³ (3.6%), which passes the limit of 6% that was set beforehand, as do its trends. It had no case like this one, so this counts as unchecked."], "vertical_ionisation_energy_eV": {"ωB97M-V": 8.4, "PBE0-D3(BJ)": 8.12, "r²SCAN-D4": 7.99, "B2GP-PLYP-D3(BJ)": 8.3, "CCSD(T)": 8.43}, "Hartree–Fock_orbitals_[binding_eV,kinetic_eV,electrons]": [[8.9, 33.2, 2, "moved to the ionisation energy"], [10.7, 32.3, 2], [12.5, 31.3, 2], [12.6, 35.0, 2], [12.8, 28.5, 2], [13.4, 33.3, 2], [14.1, 27.0, 2], [14.7, 28.9, 2], [15.1, 27.4, 2], [15.7, 26.4, 4], [16.1, 27.8, 2], [20.0, 175.9, 2], [20.9, 241.3, 2], [21.1, 299.0, 6], [21.3, 148.4, 2], [22.3, 79.5, 2], [24.9, 35.3, 2], [27.0, 35.4, 2], [28.0, 35.2, 2], [105.6, 151.2, 6], [157.9, 79.3, 2], [304.9, 436.0, 10]], "BEB_cross_section_Å²": {"10 eV": 0.317, "12 eV": 0.844, "15 eV": 2.37, "20 eV": 6.08, "30 eV": 11.4, "50 eV": 15.8, "70 eV": 16.8, "100 eV": 16.4, "200 eV": 13.3, "500 eV": 8.07, "1000 eV": 5.0}, "its_peak": {"eV": 75, "Å²": 16.8}, "BEB_rate_coefficient_for_Maxwellian_electrons_m³_per_s": {"kT = 2 eV": {"value": 5e-16, "with_the_methods'_highest_and_lowest_ionisation_energies": [5e-16, 6.1e-16]}, "kT = 3 eV": {"value": 3.6e-15, "with_the_methods'_highest_and_lowest_ionisation_energies": [3.6e-15, 4.1e-15]}, "kT = 5 eV": {"value": 2.2e-14, "with_the_methods'_highest_and_lowest_ionisation_energies": [2.2e-14, 2.4e-14]}, "kT = 10 eV": {"value": 1.2e-13, "with_the_methods'_highest_and_lowest_ionisation_energies": [1.2e-13, 1.2e-13]}}, "on_G₀W₀'s_levels": {"G₀W₀_levels_[binding_eV,kinetic_eV,electrons,make-up]": [[8.6, 34.4, 2, "77% C 2p"], [10.4, 36.3, 2, "49% C 2p, 29% Zn 4s"], [11.8, 36.5, 4, "64% C 2p, 32% H 1s"], [12.2, 30.5, 2, "54% C 2p, 44% H 1s"], [12.6, 37.5, 2, "75% C 2p"], [13.4, 28.7, 2, "59% C 2p, 38% H 1s"], [13.8, 35.2, 2, "66% C 2p, 29% H 1s"], [14.2, 37.8, 2, "63% C 2p, 28% H 1s"], [14.7, 40.3, 4, "61% C 2p, 28% H 1s"], [15.0, 50.1, 2, "62% C 2p, 25% H 1s"], [16.3, 252.1, 4, "82% Zn 3d"], [16.5, 294.3, 6, "96% Zn 3d"], [18.8, 44.5, 2, "33% C 2s, 30% H 1s"], [19.8, 42.4, 2, "38% C 2s, 35% H 1s"], [22.0, 35.8, 2, "49% C 2s, 34% H 1s"], [23.6, 35.7, 2, "61% C 2s, 30% H 1s"], [24.3, 35.5, 2, "64% C 2s, 25% H 1s"], [90.0, 150.6, 6, "100% Zn 3p", "DFT's"], [137.3, 78.8, 2, "99% Zn 3s", "DFT's"], [279.0, 435.6, 10, "99% C 1s", "DFT's"]], "BEB_cross_section_Å²": {"10 eV": 0.266, "12 eV": 0.832, "15 eV": 2.76, "20 eV": 6.8, "30 eV": 12.6, "50 eV": 17.3, "70 eV": 18.4, "100 eV": 18.0, "200 eV": 14.6, "500 eV": 8.94, "1000 eV": 5.56}, "its_peak": {"eV": 76, "Å²": 18.4}, "BEB_rate_coefficient_for_Maxwellian_electrons_m³_per_s": {"kT = 2 eV": 5.3e-16, "kT = 3 eV": 4e-15, "kT = 5 eV": 2.5e-14, "kT = 10 eV": 1.3e-13}, "agreement": "Its first level, at 8.56 eV, is 2% above ωB97M-V's vertical ionisation energy. Its peak is 9% above that on Hartree–Fock's levels, and its rate at kT = 3 eV is 10% above theirs."}, "in_ωB97M-V": {"dipole_moment_D": 0.3, "mean_polarisability_Å³": 13.6}, "atoms_in_ωB97X-D3(BJ)_Å": "Zn 0.000 0.000 0.000; C -1.594 -2.315 -0.898; C -1.298 -1.428 0.322; H -2.001 -1.733 -1.742; H -2.331 -3.106 -0.671; H -0.687 -2.821 -1.269; H -2.235 -0.971 0.690; H -0.931 -2.051 1.158; C 2.700 0.865 -0.667; C 1.306 1.426 -0.344; C 0.834 2.385 -1.448; H 3.092 0.224 0.141; H 2.692 0.258 -1.590; H 3.436 1.675 -0.827; H 1.387 2.008 0.594; H 0.718 1.867 -2.417; H -0.137 2.853 -1.211; H 1.559 3.204 -1.612", "run_times": ["ωB97X-D3(BJ) relaxations of a neutral species, with its vibrations, and its single points in four functionals and with spin–orbit coupling, and its ions at that structure, its Hartree–Fock orbitals and its dipole in small fields, in PySCF (18 atoms): 429 s on 8 vCPUs (AMD EPYC).", "ωB97X-D3(BJ) single points of a neutral and its cation, with the neutral's Hartree–Fock orbitals and G0W0 levels, in PySCF (18 atoms): 144 s on 4 vCPUs (Intel Xeon)."]}